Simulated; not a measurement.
{"formula": "Rb4NaPa3Te8", "space_group": "R-3m", "property": "Bader charges", "method": {"name": "r²SCAN+rVV10, with Bader's analysis of the density", "program": "our DFT code", "known_error": "In our tests on over 100 crystals, our DFT code's and VASP's mean charges of an element differed by 0.01 e in the median, and by about 0.3 e at most, in perchlorates, where our DFT code's match a calculation with all the electrons."}, "notes": ["A Bader charge is not an oxidation state: in a salt it's usually smaller, and in an alloy it also counts how the atoms share the space.", "Our own script averages the atoms' charges, and gives any maximum of the density on a bond between two like atoms of a non-metal or metalloid to those atoms.", "The values leave out spin–orbit coupling.", "The remaining notes are on the crystal's structure and ground state.", "Few compounds of Pa have been made, so a missing competing phase is likelier than usual.", "A partly filled 5f shell has several states in r²SCAN, and a calculation can end in one that is up to 0.1 eV per atom above the lowest, with another gap and another ranking of the magnetic orders.", "r²SCAN+rVV10 can choose the wrong magnetic order, or give one to a crystal that really has none."], "caution": "The crystal's structure or ground state is in some doubt; see the notes after the results.", "structure": {"cell": {"a": 9.163, "c": 25.26}, "sites": [["Rb", "3a", 0, 0, 0], ["Rb", "9e", 0.5, 0, 0], ["Na", "3b", 0, 0, 0.5], ["Pa", "9d", 0.5, 0, 0.5], ["Te", "6c", 0, 0, 0.2357], ["Te", "18h", 0.1614, 0.8386, 0.0989]], "relaxed_in": "r²SCAN+rVV10", "starting_structure": "a calculated one from the Alexandria database"}, "values": {"mean_charges_e": {"Rb": 0.78, "Na": 0.85, "Pa": 1.89, "Te": -1.2}, "mean_basin_volumes_Å3": {"Rb": 30.0, "Na": 10.1, "Pa": 24.3, "Te": 51.1}}, "ground_state": {"method": "r²SCAN+rVV10", "program": "our DFT code", "energy_above_hull_meV_per_atom": 22, "magnetic_order": "antiferromagnetic"}, "notes_on_the_results": {"notes": ["The remaining notes are on the crystal's structure and ground state.", "The ground state's moments on protactinium are the spins alone, without the orbital moments that spin–orbit coupling brings. The real moments on protactinium, and their order, may be quite different, or they may vanish.", "In its magnetic order, a distortion strains the crystal by up to 0.5% and shifts atoms by up to 0.05 Å, which is averaged out in the structure that is given.", "The ground state's band edges weren't searched for again with spin–orbit coupling, so its gap with that may be too wide.", "In r²SCAN+rVV10, a gap as narrow as this crystal's is often half the real one, or less."]}, "run_times": {"this_property": ["Our DFT code, r²SCAN+rVV10 single point with Bader charges, with its SCF unconverged (32 atoms, 256 k-points, spin-polarised): 89 min on 32 vCPUs (Intel Xeon).", "Our DFT code, r²SCAN+rVV10 single point with Bader charges, out of memory (32 atoms, 256 k-points, spin-polarised): 4 s on 32 vCPUs (Intel Xeon).", "Our DFT code, r²SCAN+rVV10 single point with Bader charges (32 atoms, 256 k-points, spin-polarised): 2.6 h on 32 vCPUs (Intel Xeon).", "Together these used 129 vCPU-hours."]}}